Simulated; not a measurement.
{"film": "amorphous Sc₂O₃", "gas": "H₂O", "method": "Plane-wave PAW DFT in VASP 6.6.1, at Γ, in fixed periodic cells with one neutral molecule or atom of the gas. The learned potential PET-MAD-S 1.6, with D3, proposed the sites and paths, and chose the optimiser's steps. Any structure here was then relaxed on r²SCAN+rVV10's own forces, with a cutoff of 400 eV and VASP's standard PAW datasets for most non-metals. Those settings also gave the vibrations, and leave multiple bonds such as N₂'s about 1% too long. Energies are single points at those structures, with more accurate datasets and a cutoff of 600 eV, in r²SCAN+rVV10, rev-vdW-DF2, PBE0-D3(BJ) and r²SCAN. The last lacks long-range dispersion, and any of them may prefer another site or path than the first's. Spin is assumed to be absent. Energies have no zero-point or thermal term, unless they say so.", "cells": "The film is modelled by 6 periodic cells, with no surface, which were chosen from 11 for a low energy and a wide gap. First the learned potential PET-MAD-S 1.6 quenched them from the melt at a median of about 300 K/ps, with springs to keep hot anions from pairing. r²SCAN, in an earlier build of our DFT code, then aged each by keeping whichever of over 100 local disturbances lowered it, and r²SCAN+rVV10 relaxed it to zero stress. This case tried 5 of them, with their atoms relaxed again in VASP.", "check_against_measurements": "This case has no verdict of its own. r²SCAN+rVV10's medians, with zero-point energy, were compared with measurements by marks that were set beforehand. For He, Ne, H₂, O₂, Ar and N₂ in plain, melt-quenched amorphous SiO₂ they're 0.07 eV from silica glass's heats of solution on average, and five bind too strongly. That passes the mark of 0.1 eV, but is 64% of their mean size, so it shows little more than that they're small. SiO₂ of ordinary density that was built by bond switching does the same.", "known_errors": "These are in r²SCAN+rVV10, with percentages of the values' mean size. A case's cells scatter by 0.12 eV (33%) on average, as a standard deviation, so a median of five is itself rough. In cells of 22 films, nearly all of light elements, eight k-points, relaxing at the final settings, or single points in a second code (our DFT code) each moved the value by at most 0.006 eV (under 2%) on average, as did eight copies of the cell with one molecule, in the learned potential. A harder search from another seed found a site more than 0.05 eV lower in 1 of 30 cells, by 0.38 eV (57% of that one).", "film_alone": {"atoms_in_a_cell": {"O": 63, "Sc": 42}, "density_g_per_cm3": 3.84, "median_gap_at_Γ_eV": {"r²SCAN+rVV10": 4.22, "rev-vdW-DF2": 3.73, "PBE0-D3(BJ)": 6.22, "r²SCAN": 4.23}}, "definitions": "A cell's energy of solution is that of moving one molecule or atom from the vacuum to the lowest site found in that cell, and is negative where it binds. The gas has to stay whole, with no new covalent bond, though it may bind to a metal's ion, and H₂O, NH₃, HF and H₂ to any cation. The potential relaxed it from dozens of starts in each cell, and r²SCAN+rVV10 from the lowest few of those. A real film also has rare sites that cells so small lack, which could hold the first of a gas more tightly. The gas's vibrations are harmonic, with the film held. One whose force constant is negative or under 0.05 eV/Å² is listed as soft, and is raised to that wherever it's used. The film's strain energy is that of its atoms as they stand, with the gas taken away, minus the relaxed film's. Two of the film's atoms count as bonded up to 0.33 Å beyond their covalent radii's sum, but not a metal to a metal, Si or Ge, nor two cations that only share an edge. A bond is listed as broken or made only if their distance also changes by more than 0.5 Å.", "cells_with_a_value": 5, "doubts": ["Some of these results are doubtful; see the notes after them."], "free_gas_in_r²SCAN+rVV10": {"bonds_Å": [0.964, 0.965], "wavenumbers_per_cm": [1610, 3790, 3910]}, "median_energy_of_solution_eV": {"r²SCAN+rVV10": -0.18, "rev-vdW-DF2": 0.06, "PBE0-D3(BJ)": -0.12, "r²SCAN": 0.09}, "methods_with_dispersion_agree": {"on_the_sign": false, "spread_eV": 0.24, "as_a_percent_of_r²SCAN+rVV10's": 133}, "r²SCAN+rVV10's_median_with_the_gas's_zero-point_energy_eV": -0.1, "by_cell": {"cell 1": {"energy_above_the_free_gas_eV": {"r²SCAN+rVV10": 0.47, "rev-vdW-DF2": 0.68, "PBE0-D3(BJ)": 0.47, "r²SCAN": 0.74}, "r²SCAN+rVV10": {"zero-point_energy_above_the_free_gas's_eV": 0.08, "gas's_wavenumbers_per_cm": [300, 490, 530, 1020, 1110, 1240, 1300, 1590, 2960], "gas's_bonds_Å": [0.999, 1.121], "nearest_contacts_Å": "H···O 1.26, H···O 1.42, O···Sc 2.16, O···O 2.29, O···Sc 2.35, H···Sc 2.48", "gas's_Bader_charge": -0.09, "from_its_centre_to_the_untouched_film's_nearest_atom_Å": 1.94, "film's_largest_move_Å": "Sc 0.83", "film's_strain_energy_eV": 1.36, "film's_bonds_changed": {"broken": {"Sc–O": 1}, "made": {"Sc–O": 1}}, "gas's_atoms_from_its_centre_Å": "O -0.01 -0.05 -0.04; H 0.82 0.69 0.02; H -0.64 0.18 0.69", "film's_atoms_within_4_Å_of_that_centre": "Sc -0.53 -0.04 -2.14; O 1.77 1.52 -0.05; O 1.31 -0.99 -1.67; O -1.63 0.67 1.59; Sc 1.25 -2.03 0.13; O 0.82 -1.27 2.11; O -2.00 -1.26 -1.13; O -0.62 2.16 -1.69; Sc -2.11 2.20 -0.04; Sc -2.92 -0.80 0.78; Sc -0.10 0.74 3.08; Sc 2.94 0.21 -1.32; O -0.54 -3.16 0.44; Sc 0.75 3.28 -0.39; O 3.24 -1.52 0.00; O -3.50 0.83 -0.56; O -0.88 3.44 0.90; Sc -0.58 -2.70 2.42; O 1.37 2.05 2.91; Sc -1.61 -3.21 -1.48; Sc 3.02 2.09 1.52; O 0.33 -0.63 -3.92"}}, "cell 2": {"energy_above_the_free_gas_eV": {"r²SCAN+rVV10": -0.18, "rev-vdW-DF2": 0.06, "PBE0-D3(BJ)": -0.12, "r²SCAN": 0.09}, "r²SCAN+rVV10": {"zero-point_energy_above_the_free_gas's_eV": 0.09, "gas's_wavenumbers_per_cm": [230, 340, 480, 740, 910, 1330, 1390, 1830, 3500], "gas's_bonds_Å": [0.981, 1.071], "nearest_contacts_Å": "H···O 1.34, H···O 1.85, O···Sc 2.22, H···Sc 2.23, H···O 2.37, H···Sc 2.38", "gas's_Bader_charge": -0.06, "from_its_centre_to_the_untouched_film's_nearest_atom_Å": 1.94, "film's_largest_move_Å": "O 0.47", "film's_strain_energy_eV": 0.78, "film's_bonds_changed": "none", "gas's_atoms_from_its_centre_Å": "O 0.05 0.01 -0.03; H -0.02 0.24 0.92; H -0.83 -0.48 -0.40", "film's_atoms_within_4_Å_of_that_centre": "Sc 1.72 1.38 -0.57; O -1.81 -1.37 -0.63; Sc 0.15 -2.31 0.41; O 0.82 1.84 1.30; Sc -1.00 2.34 0.35; O 1.10 0.61 -2.39; O -2.28 0.89 1.24; O 1.33 -2.10 -1.24; O 1.49 -1.42 1.88; O -1.30 -1.83 1.98; O 0.39 2.91 -1.10; O -2.07 1.84 -1.69; Sc -2.96 -1.04 1.03; Sc -2.60 -0.01 -2.06; Sc 0.94 -1.26 -3.02; O -1.04 -0.98 -3.17; O 3.47 0.56 0.06; Sc 0.07 -1.15 3.42; Sc 1.55 1.88 3.05; Sc 3.49 -0.68 1.63; O 0.08 0.71 3.88"}}, "cell 3": {"energy_above_the_free_gas_eV": {"r²SCAN+rVV10": -0.75, "rev-vdW-DF2": -0.54, "PBE0-D3(BJ)": -0.7, "r²SCAN": -0.48}, "r²SCAN+rVV10": {"zero-point_energy_above_the_free_gas's_eV": 0.08, "gas's_wavenumbers_per_cm": [220, 300, 450, 800, 880, 1180, 1600, 2260, 2920], "gas's_bonds_Å": [1.01, 1.048], "nearest_contacts_Å": "H···O 1.46, H···O 1.63, O···Sc 2.18, H···Sc 2.34, H···Sc 2.50, H···O 2.60", "gas's_Bader_charge": -0.1, "from_its_centre_to_the_untouched_film's_nearest_atom_Å": 2.3, "film's_largest_move_Å": "O 0.24", "film's_strain_energy_eV": 0.6, "film's_bonds_changed": "none", "gas's_atoms_from_its_centre_Å": "O 0.03 0.02 0.07; H -0.27 0.55 -0.74; H -0.25 -0.91 -0.32", "film's_atoms_within_4_Å_of_that_centre": "Sc 1.86 -0.23 1.23; O -0.92 -1.91 -1.15; O -1.31 0.66 -1.99; Sc -2.54 -0.49 -0.56; O -2.29 1.07 0.95; Sc -0.75 2.26 1.52; O 2.42 1.41 -0.42; O 0.93 1.40 2.31; O 1.80 -2.23 0.61; O 1.60 -1.41 -2.19; Sc -0.04 -0.58 -3.13; O 1.07 -1.19 2.92; Sc 0.76 -3.12 -0.93; O 1.38 1.16 -2.85; Sc 1.32 2.83 -1.40; O 0.43 3.45 0.39; Sc 2.98 0.08 -1.89; O -3.13 -1.55 1.06; Sc -0.01 0.36 3.83; O 3.83 -0.55 0.08"}}, "cell 4": {"energy_above_the_free_gas_eV": {"r²SCAN+rVV10": -0.55, "rev-vdW-DF2": -0.32, "PBE0-D3(BJ)": -0.42, "r²SCAN": -0.26}, "r²SCAN+rVV10": {"zero-point_energy_above_the_free_gas's_eV": 0.07, "gas's_wavenumbers_per_cm": [240, 450, 470, 890, 1060, 1130, 1560, 2130, 2550], "gas's_bonds_Å": [1.028, 1.049], "nearest_contacts_Å": "H···O 1.40, H···O 1.41, H···Sc 2.18, O···Sc 2.21, H···Sc 2.49, H···Sc 2.51", "gas's_Bader_charge": -0.08, "from_its_centre_to_the_untouched_film's_nearest_atom_Å": 1.58, "film's_largest_move_Å": "O 0.84", "film's_strain_energy_eV": 0.98, "film's_bonds_changed": {"broken": {"Sc–O": 1}, "made": {"Sc–O": 3}}, "gas's_atoms_from_its_centre_Å": "O 0.03 0.06 0.02; H -0.22 -0.17 -0.95; H -0.25 -0.75 0.62", "film's_atoms_within_4_Å_of_that_centre": "Sc -0.77 1.85 1.04; Sc 1.45 1.17 -1.36; O -0.08 0.13 -2.32; O -0.59 -1.78 1.51; O 0.51 0.91 2.43; O 1.10 2.54 0.18; O -2.58 1.08 0.83; O -0.19 -2.64 -1.42; O 3.00 0.39 -0.12; Sc 0.83 -1.15 2.83; O -1.49 2.75 -0.89; Sc -1.84 -1.56 -2.28; Sc 2.45 1.55 1.77; O -2.75 0.36 -1.98; Sc 0.10 -3.42 0.38; O -2.92 -1.94 -0.48; Sc -1.30 1.74 -2.81; O 1.82 -2.64 1.60; O 2.79 -0.34 2.45; Sc 3.34 -1.55 0.84; Sc -2.48 -2.38 1.59; O 2.46 0.32 -2.93; Sc -3.87 -0.19 -0.23; O 0.71 2.91 -2.56"}}, "cell 5": {"energy_above_the_free_gas_eV": {"r²SCAN+rVV10": -0.1, "rev-vdW-DF2": 0.12, "PBE0-D3(BJ)": -0.06, "r²SCAN": 0.18}, "r²SCAN+rVV10": {"zero-point_energy_above_the_free_gas's_eV": 0.06, "gas's_wavenumbers_per_cm": [330, 360, 580, 970, 1060, 1200, 1590, 1750, 2460], "gas's_bonds_Å": [1.039, 1.075], "nearest_contacts_Å": "H···O 1.34, H···O 1.44, O···Sc 2.17, O···Sc 2.20, H···Sc 2.36, H···Sc 2.49", "gas's_Bader_charge": -0.11, "from_its_centre_to_the_untouched_film's_nearest_atom_Å": 2.03, "film's_largest_move_Å": "O 0.70", "film's_strain_energy_eV": 1.47, "film's_bonds_changed": {"broken": {"Sc–O": 4}, "made": {"Sc–O": 3}}, "gas's_atoms_from_its_centre_Å": "O 0.02 0.01 -0.08; H -0.89 -0.02 0.43; H 0.60 -0.19 0.80", "film's_atoms_within_4_Å_of_that_centre": "Sc 0.58 2.06 -0.65; Sc 0.79 -0.55 -2.02; O 1.16 -0.49 1.99; O -1.77 0.05 1.57; O -0.67 1.05 -2.29; O 2.05 1.00 -1.55; O 1.87 -1.86 -0.91; O 0.77 2.25 1.51; O -1.31 -2.56 0.70; Sc -0.34 0.83 2.86; Sc 2.86 -0.85 0.63; O -2.81 -0.43 -1.14; Sc -2.46 1.63 -1.16; O -1.16 3.03 -0.16; Sc 0.04 -2.30 2.34; O -0.43 -2.35 -2.28; Sc -3.06 -1.33 0.61; Sc 0.19 -3.41 -0.52; O 1.30 -3.34 1.13; O 3.34 1.00 1.47; Sc -2.27 -1.47 -2.77"}}}, "notes_on_the_results": {"doubts": ["The gas broke up or bonded to the film in 397 of the learned potential's 550 relaxations to a site. Those runs are left out. Many starts force it into tight places, so that share isn't a likelihood. Such a reaction could hold it more tightly, or carry it through in another form."]}, "run_times": ["r²SCAN+rVV10 relaxation and vibrations of the free gas, in VASP (3 atoms): 507 s on 16 vCPUs (Intel Xeon).", "single points in r²SCAN+rVV10, then rev-vdW-DF2, then r²SCAN, then PBE0-D3(BJ), in VASP, 11 runs (3 to 108 atoms): 158 to 5,820 s each on 16 vCPUs (AMD EPYC, Intel Xeon).", "r²SCAN+rVV10 relaxation of the film alone, in VASP, 9 runs (105 atoms): 303 to 1,465 s each on 16 vCPUs (AMD EPYC, Intel Xeon).", "the search for sites and paths with the learned potential PET-MAD-S 1.6, 5 runs (108 atoms): 600 to 1,696 s each on 16 vCPUs (AMD EPYC).", "r²SCAN+rVV10 relaxation of the gas at a site, in VASP, 12 runs (108 atoms): 279 to 676 s each on 16 vCPUs (AMD EPYC, Intel Xeon).", "single points in r²SCAN+rVV10, in VASP, 5 runs (105 atoms): 434 to 682 s each on 16 vCPUs (AMD EPYC, Intel Xeon).", "r²SCAN+rVV10 vibrations of the gas in the held film, in VASP, 5 runs (108 atoms): 1,196 to 3,576 s each on 16 vCPUs (AMD EPYC, Intel Xeon)."]}